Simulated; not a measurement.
{"material": "amorphous Ta₅₆Nb₄₄ oxide", "family": "optical oxide films and glasses", "design": {"base": "Ta", "second": "Nb", "second_percent": 44, "third": null, "third_percent": 0, "fourth": null, "fourth_percent": 0}, "nominal_atomic_percent": {"Nb": 12.57, "O": 71.43, "Ta": 16.0}, "method": "The learned potential PET-MAD-S 1.6 cooled 6 melts of about 98 atoms (starting temperature 3900 to 4200 K) at 86 to 93 K/ps, with its pressure corrected to DFT's, to 45% of their starting temperature, and then to 300 K in a few ps. r²SCAN+rVV10 then relaxed each glass's atoms and volume at 0 K. Springs kept the hot anions from pairing. So fast a quench leaves more disorder than a real glass has, and the composition may really crystallise or unmix. VASP then calculated the cells in r²SCAN+rVV10 at one k-point, without spin. A cell counts as relaxed if no force is over 0.15 eV/Å. A learned potential proposes how the ions follow a strain or a field, and directions in which it slides are pinned. That can leave one cell's modulus a fifth too high. The moduli are Voigt's averages, an upper bound. Neighbours are counted within 1.32 times the cation's usual distance to its three nearest anions, and their means are over the cations. The mean bond length averages each kind of bond's median. The formation energy is from the elements' crystals and molecules, whose runs had their own cutoff and k-meshes, with no correction. The electrons' responses are plain r²SCAN's. The spectrum is of independent electrons on a finer mesh, with the empty bands raised by HSE06's shift. Tauc's line is fitted where α is 30,000 to 200,000 per cm, and no gap is given where it ends well below the cells' lowest transitions. The index is at 633 nm, from ε∞ in a finite field, with that spectrum's dispersion.", "check_against_measurements": {"summary": "Against measurements on dense films and bulk glasses of oxides and oxynitrides, this method's mean error, and its root-mean-square error in a change, were: density 1% low and 5% (45 cases); Young's modulus 18% low and 21% (29 cases); index 1% high and 3% (34 cases); dielectric constant κ 3% low and 37% (76 cases); Tauc gap 13% low and 23% (31 cases, and 1 with no value). Over amorphous materials of all sorts, they were 1% high and 2% for 50 bond lengths, and 1% high and 13% for 53 coordination numbers. No formation energy or thermal conductivity was compared.", "properties": {"density": {"bar": "met", "least_change_taken_as_resolved": "12%"}, "Young's modulus": {"bar": "missed, with an error in a change of 21% (23% among films), against a bar of 11% and 64% for predicting no change", "least_change_taken_as_resolved": "26%"}, "refractive index": {"bar": "missed, with an error in a change of 4.1% among films, against a bar of 3.5% and 19% for predicting no change", "least_change_taken_as_resolved": "7%"}, "dielectric constant κ": {"bar": "missed, with an error in a change of 37% (45% among films), against a bar of 15% and 90% for predicting no change", "least_change_taken_as_resolved": "57%"}, "Tauc gap": {"bar": "missed, with an error in a change of 23%, against a bar of 9% and 39% for predicting no change", "least_change_taken_as_resolved": "26%"}, "mean bond length": {"bar": "missed, with an error in a change of 2.7% among films, against a bar of 2% and 22% for predicting no change", "least_change_taken_as_resolved": "4%"}, "mean coordination number": {"bar": "missed, with an error in a change of 13% (15% among films), against a bar of 10% and 69% for predicting no change", "least_change_taken_as_resolved": "17%"}}}, "density_g_per_cm3": {"mean": 5.855, "standard_error": 0.121, "cells": 6}, "youngs_modulus_gpa": {"mean": 78.641, "standard_error": 7.227, "cells": 6}, "refractive_index": {"mean": 2.106, "standard_error": 0.03, "cells": 4}, "static_dielectric_constant": {"mean": 20.129, "standard_error": 0.991, "cells": 4}, "tauc_gap_ev": {"mean": 4.416, "standard_error": 0.025, "cells": 4}, "mean_coordination": {"mean": 5.548, "standard_error": 0.047, "cells": 6}, "mean_bond_length_angstrom": {"mean": 1.958, "standard_error": 0.006, "cells": 6}, "formation_energy_ev_per_atom": {"mean": -2.942, "standard_error": 0.01, "cells": 6}, "reuss_lower_bound_on_youngs_modulus_gpa": 66.609, "neighbours": {"Nb": {"O": {"number": 5.554, "median_distance_angstrom": 1.957}}, "O": {"Nb": {"number": 0.979, "median_distance_angstrom": 1.957}, "Ta": {"number": 1.24, "median_distance_angstrom": 1.959}}, "Ta": {"O": {"number": 5.543, "median_distance_angstrom": 1.959}}}, "spectrum": {"note": "Near and below the gap it includes the defect states that so fast a quench leaves.", "photon_energy_ev": [3.4, 3.9, 4.4, 4.9, 5.4, 5.9, 6.4, 6.9, 7.4], "epsilon_2": [0.0, 0.0, 0.039, 0.897, 3.162, 5.093, 5.713, 5.558, 4.968]}, "notes_on_the_results": {"remarks": ["HSE06's highest filled and lowest empty levels at Γ, which may be a defect's, lie 4.26, 4.44, 4.44, 4.48 eV apart in the cells. It puts the six levels on each side of the gap 1.06 eV further apart, on average, than r²SCAN does.", "Tauc's line is fitted to the cells' mean r²SCAN spectrum of independent electrons, raised by that much, where α is 30,000 to 200,000 cm⁻¹. α first reaches 10,000 cm⁻¹ at 4.55 eV and 100,000 cm⁻¹ at 5.00 eV.", "The cells' own indices are 2.063, 2.061, 2.188, 2.110, and those cells' mean density is 5.853 g/cm³."]}, "run_times": ["melt and quench on the learned potential PET-MAD-S 1.6 (with VASP's single points, to correct its pressure), 3 runs (98 atoms): 3,563 to 9,633 s each on 4 vCPUs (AMD EPYC, Intel Xeon).", "r²SCAN+rVV10 relaxation in VASP, 6 runs (98 atoms): 433 to 1,408 s each on 16 vCPUs (AMD EPYC, Intel Xeon).", "r²SCAN response to a field in VASP, 4 runs (98 atoms): 1,511 to 3,569 s each on 16 vCPUs (AMD EPYC, Intel Xeon).", "r²SCAN response to a field in VASP (again, by damped steps, as the Born charges had missed their sum rule), 2 runs (98 atoms): 2,412 to 7,017 s each on 16 vCPUs (AMD EPYC, Intel Xeon).", "r²SCAN+rVV10 force constants in VASP, 4 runs (98 atoms): 522 to 762 s each on 16 vCPUs (AMD EPYC, Intel Xeon).", "r²SCAN+rVV10 elastic constants in VASP, 6 runs (98 atoms): 899 to 1,463 s each on 16 vCPUs (AMD EPYC, Intel Xeon).", "HSE06 levels in VASP, 4 runs (98 atoms): 209 to 342 s each on 16 vCPUs (AMD EPYC, Intel Xeon).", "r²SCAN optical spectrum in VASP, 4 runs (98 atoms): 626 to 1,231 s each on 16 vCPUs (AMD EPYC, Intel Xeon).", "melt and quench on the learned potential PET-MAD-S 1.6, 3 runs (98 atoms): 7,573 to 10,199 s each on 4 vCPUs (AMD EPYC)."]}